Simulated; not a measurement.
{"what": "Modifying a surface, as before an etch: H replaced by Br, on Si(111), with one H on each top Si atom", "coverage": "3 exchanges in the cell, which is 2.6 per nm², or 1/3 for each (1×1) cell of the unreconstructed face", "series": "The coverage changes, through 1, 3, 6 and 9 in the cell.", "method": "Plane-wave PAW DFT in our DFT code, with a smooth cutoff centred on 570 eV, a Γ-centred 3×3 mesh, a dipole correction, and Gaussian smearing of 0.02 eV, extrapolated to zero. Slabs and gases were relaxed in r²SCAN+rVV10. RPBE, rev-vdW-DF2 and HSE06 are single points on the r²SCAN+rVV10 structures and lattice, and of those only rev-vdW-DF2 has dispersion. The cell keeps the untreated lattice, so a modified layer can be strained. Energies have no zero-point, thermal or spin–orbit terms, and none is a barrier. Each slab's energy had a search for lower electronic states, spin-polarised ones included (a lighter one in HSE06). Each gas is the lowest of a few shapes, in each functional's own lowest spin, which needn't be the measured ground state.", "starting_surface": "H₁₈Si₅₄, over 115.2 Å². The slab was cut from the bulk crystal, with 3 bilayers and an H-capped back. The lowest bilayer and its H are held.", "search": "Basin hopping with short anneals, on the learned potentials PET-MAD-XS and PET-MAD-S (1.6), which have no spin, tried 7,163 structures, with the added atoms on the surface, in its bonds and beneath it. The lowest structures on like materials and with other added elements were also tried here, first on a learned potential. The surface's own atoms could move, but none was added or lost beyond the exchange, which fixes only the net composition. A structure didn't count if a molecule had come off (but for a hydride that hydrogen bonds hold), if two like added atoms had bonded, if one lay among the held atoms, or if it stood over 6 Å above the starting top. DFT calculated 4 of them and relaxed 4, with PET-MAD-S choosing the optimiser's steps. The lowest in this cell needn't be the real surface's form, nor one that it can reach.", "known_errors": "This kind's check against measurements passed for structures, and missed for energies and levels. In r²SCAN+rVV10, 25 bond lengths of adatoms on metals, Si and Ge were off by a mean 1.3% (0.03 Å), and the commonest site was right in all 30 layers, though for I on Ni(100) the lowest structure was a rebuilt one, and not the measured overlayer. It overbound H, O, Cl and I on metals by a mean 12% of the bond to the free atom (0.41 eV in 14 cases, against a mark of 8%), and by 28% in the four with a halogen. On those 14, rev-vdW-DF2 erred by 12% and RPBE by 5%. They take the lowest calculated coverage, which can be below the measured one. In r²SCAN+rVV10, eight changes of a work function, ionisation energy or electron affinity were off by a mean 38% (0.51 eV, against a mark of 25%), and 11 of 12 measured signs were right. The largest error was 87% (2.6 eV), for O on diamond, where the search found a rebuilt layer that the real surface needn't have. No binding energy was checked on a semiconductor. Against nine measured enthalpies of reactions among main-group gases, the bare electronic energies were off by a mean 2% (0.16 eV) in r²SCAN+rVV10, 8% in RPBE, 5% in rev-vdW-DF2 and 2% in HSE06. Against four of tungsten's fluorides, which also lack spin–orbit coupling, r²SCAN+rVV10 overbound by a mean 7% (0.9 eV). Removal energies haven't been checked against measurements, and aren't etch rates. They can jump by several eV between coverages, with how well the hole heals. Of about 1,600 whose remaining atoms another calculation also reached, a fifth were over 10% lower with the rest in its lowest known form. RPBE's removal energies can be far below the others'. In one test each on Si, TiN and HfO₂, relaxing the slabs in RPBE at its own volume raised them by 1, 5 and 19% (up to 0.65 eV), which closed under a fifth of that difference. A second search, twice as hard and from another seed, ended over 0.05 eV a cell above or below the first in 3 of 78 plain overlayers, and in 33 of 76 rebuilt layers. Those 33 differed by a median 3% of the mean reaction energy (0.04 eV), and four by over 10%. On the same structures and one k-point, VASP differed from our DFT code by a mean 0.7% in both 173 reaction energies (0.01 eV) and 100 removal energies (0.03 eV).", "lowest_structure_in_r²SCAN+rVV10": "The added atoms lie on the surface, and break none of its back bonds.", "reaction_energies_eV (negative is downhill)": [{"reaction": "H(surface) + HBr(g) → Br(surface) + H₂(g)", "mean_from_the_starting_surface": {"r²SCAN+rVV10": -0.96, "RPBE": -0.68, "rev-vdW-DF2": -0.96, "HSE06": -0.72}, "methods_on_its_sign": "they agree", "mean_from_1_to_3_in_the_cell": {"r²SCAN+rVV10": -0.95, "RPBE": -0.68, "rev-vdW-DF2": -0.95, "HSE06": -0.72}}, {"reaction": "H(surface) + 1/2 Br₂(g) → Br(surface) + 1/2 H₂(g)", "mean_from_the_starting_surface": {"r²SCAN+rVV10": -1.48, "RPBE": -1.16, "rev-vdW-DF2": -1.4, "HSE06": -1.27}, "methods_on_its_sign": "they agree"}], "taking_off_an_atom": {"about": "The energy to take one atom of the surface into the gas, alone or with ligands from within 5 Å. PET-MAD-S ranked up to 12 unlike atoms that have enough within that reach, mostly with only their own and the nearest others, and DFT relaxed what the easiest of those left behind. That had no further search, so each value is an upper bound on its reaction's energy in this cell. A lone atom was taken from a modified site. Bonds and moves are net changes, since a like atom can drop into the hole. Only these products were tried.", "from_this_surface": [{"leaves_as": "SiBr(g)", "its_unpaired_electrons_in_r²SCAN+rVV10": 1, "energy_eV": {"r²SCAN+rVV10": 6.42, "RPBE": 5.17, "rev-vdW-DF2": 5.84, "HSE06": 6.27}, "methods_on_the_sign": "they agree", "bonds_cut": {"Si–Si": 3}, "its_ligands": "It had 1 of its 1 ligand already.", "atoms_tried": 3, "largest_move_of_the_rest_Å": 0.12, "doubts": ["Some of these results are doubtful; see the notes after them."], "notes_on_the_results": {"doubts": ["It has little or no gap in r²SCAN+rVV10, and the mesh was chosen for a slab with one."]}}, {"leaves_as": "SiBr₂(g)", "its_unpaired_electrons_in_r²SCAN+rVV10": 0, "energy_eV": {"r²SCAN+rVV10": 6.71, "RPBE": 5.32, "rev-vdW-DF2": 6.2, "HSE06": 6.41}, "methods_on_the_sign": "they agree", "bonds_cut": {"Si–Si": 3, "Si–H": 1, "Si–Br": 2}, "net_bonds_gained_by_the_rest": {"Si–H": 1}, "its_ligands": "It had none of its 2 ligands, and took 2 from other atoms.", "atoms_tried": 1, "largest_move_of_the_rest_Å": 1.94}], "from_the_starting_surface": [{"leaves_as": "SiH(g)", "its_unpaired_electrons_in_r²SCAN+rVV10": 1, "energy_eV": {"r²SCAN+rVV10": 6.97, "RPBE": 5.94, "rev-vdW-DF2": 6.39, "HSE06": 6.96}, "methods_on_the_sign": "they agree", "bonds_cut": {"Si–Si": 3}, "its_ligands": "It had 1 of its 1 ligand already.", "atoms_tried": 2, "largest_move_of_the_rest_Å": 0.11, "doubts": ["Some of these results are doubtful; see the notes after them."], "notes_on_the_results": {"doubts": ["It has little or no gap in r²SCAN+rVV10, and the mesh was chosen for a slab with one."]}}]}, "the_modified_layer": {"about": "All in r²SCAN+rVV10, as means over each group. For the surface's own atoms, two numbers are the values before and after the modification. Bonds are judged by distance. A back bond joins two of the starting surface's atoms, other than H and terminal groups, and counts as broken once it's 25% longer or another atom has gone into it. ICOHP (more negative for a stronger covalent bond, and not a bond energy) and the bond order ICOBI come from our DFT code's own, still provisional projection, and compare only between bonds of the same elements. Bader's charges are left out where their basins are in doubt. Löwdin's depend on the projection, and show only trends.", "added_atoms": [{"atoms": "3 Br, bonded to 1 Si", "height_over_those_Å": 2.25, "Bader_charge_e": -0.69, "Löwdin_charge_e": -0.19, "Br–Si": {"length_Å": 2.252, "ICOHP_eV": -6.04, "ICOBI": 0.89}}], "lowest_and_highest_added_atom_over_the_starting_top_Å": [0.71, 0.71], "mean_distance_to_the_nearest_like_added_atom_Å": {"Br": 6.66}, "the_surface's_atoms": [{"atoms": "3 Si, bonded to 1 Br of the added atoms", "rise_Å": -0.04, "Bader_charge_e": [0.67, 0.47], "change_of_Löwdin_charge_e": 0.15, "back_bonds_an_atom": {"before": 3.0, "kept": 3.0}, "kept_back_bonds": {"to": "Si", "length_Å": [2.346, 2.345], "ICOHP_eV": [-5.55, -5.56], "ICOBI": [0.938, 0.909]}}], "broken_back_bonds_in_the_cell": 0}, "levels_eV": {"about": "The edges are the highest filled and lowest empty levels on the mesh, from the vacuum over the top face. The whole slab's are often states of its untreated back. They are a thin slab's, which may be surface states, and aren't the bulk's ionisation energy or electron affinity.", "edges": {"r²SCAN+rVV10": {"before": {"whole_slab": [-4.92, -3.63]}, "after": {"whole_slab": [-5.43, -4.14]}}, "HSE06": {"before": {"whole_slab": [-5.15, -3.44]}, "after": {"whole_slab": [-5.7, -3.99]}}}, "rise_of_the_vacuum_level_over_the_held_atoms'_potential": {"r²SCAN+rVV10": 0.51, "RPBE": 0.47, "rev-vdW-DF2": 0.47, "HSE06": 0.55}}, "other_structures": {"others_that_r²SCAN+rVV10_relaxed_to_within_0.01_to_0.2_eV_a_cell": 2, "some_with_other_sites_or_bonds (which needn't be the next lowest)": [{"r²SCAN+rVV10_energy_above_this_one_eV_a_cell": 1.32, "added_atoms": "3 Br bonded to 1 Si. Broken bonds of the surface's own: 1. New ones: 1."}]}, "structure": {"about": "Relaxed in r²SCAN+rVV10, in Cartesian Å, and without its 45 deepest atoms.", "cell": [[11.531, 0.0, 0.0], [-5.766, 9.986, 0.0], [0.0, 0.0, 30.0]], "added": ["Br 5.76 7.77 12.74", "Br 0.00 4.44 12.74", "Br 5.76 1.11 12.74"], "others": ["H -1.92 7.77 12.04", "H 7.69 4.44 12.04", "H 1.92 7.77 12.04", "H 9.61 1.11 12.04", "H 1.92 1.11 12.04", "H 3.84 4.44 12.04", "Si 7.69 4.44 10.55", "Si 9.61 1.11 10.55", "Si -1.92 7.77 10.55", "Si 3.84 4.44 10.55", "Si 1.92 7.77 10.55", "Si 1.92 1.11 10.55", "Si 5.76 1.11 10.49", "Si 5.76 7.77 10.49", "Si 0.00 4.44 10.49", "Si 5.76 5.54 9.77", "Si 0.00 2.21 9.77", "Si 0.00 8.86 9.77", "Si 3.83 8.89 9.77", "Si 7.70 2.23 9.77", "Si -1.93 5.56 9.77", "Si -3.83 8.88 9.77", "Si 1.93 5.56 9.77", "Si 3.83 2.23 9.77"]}, "run_times": ["r²SCAN+rVV10 relaxation of the starting surface in our DFT code, with other functionals' single points (72 atoms): 305 s on 16 vCPUs (AMD EPYC).", "r²SCAN+rVV10 relaxations of a gas in our DFT code, with other functionals' single points, 6 runs (2 to 3 atoms): 29 to 682 s each on 8 vCPUs (AMD EPYC).", "relaxations with the treatment undone, on the learned potential PET-MAD-S (1.6): 64 s on 16 vCPUs (Intel Xeon 6975P-C).", "r²SCAN+rVV10 relaxations of the surfaces that products leave behind, in our DFT code, with other functionals' single points, 2 runs (70 atoms): 1,516 to 2,625 s each on 16 vCPUs (AMD EPYC).", "HSE06 single points in our DFT code, from r²SCAN+rVV10's states, 2 runs (70 atoms): 48 to 61 s each on one H200.", "a look for atoms to remove, on the learned potential PET-MAD-S (1.6), 2 runs: 21 to 31 s each on 16 vCPUs (AMD EPYC 9755, Intel Xeon).", "basin hopping on the learned potentials PET-MAD-XS and PET-MAD-S (1.6), 2 runs (72 atoms): 762 to 821 s each on 16 vCPUs (AMD EPYC, Intel Xeon).", "r²SCAN+rVV10 relaxations of a coverage's candidates in our DFT code, with other functionals' single points (72 atoms): 657 s on 16 vCPUs (AMD EPYC).", "relaxations with a learned potential, and not DFT, 2 runs (72 atoms): 1 s each on one shared H100."]}